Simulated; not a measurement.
{"formula": "SrVF6", "space_group": "P-1", "property": "magnetic ground state among collinear orders", "method": {"name": "r²SCAN+U (U = 1 eV on V)", "program": "dft", "known_error": "On oxides and halides with a U in our tests, it told rightly whether a magnet has a net moment or is an antiferromagnet in 158 of 184, missed measured ordered moments by 0.3 μB on average, and gave an order to 10 of 11 that really have none. Its competing phases and elements may have used any of our builds. Put on one zero, their energies agreed within 0.13 meV per atom in nine of ten, but about one magnetic run in fifty ended in another state."}, "notes": ["The moments are spins alone, and a site's is that within a sphere whose radius is about 0.4 of its atom's shortest bond.", "In our tests on five chlorides and bromides, the gap in r²SCAN with a U was up to 1.5 eV too narrow. We have tested no fluoride, whose gap may be several eV too narrow.", "A U can give moments to a compound with one d electron that really has none, as it does the metal SrVO₃, and VO₂, whose ions really pair.", "With a U, an order of the d orbitals can distort a crystal far more than it really does."], "caution": "Some of these results are doubtful; see the notes after them.", "values": {"magnetic_order": "ferromagnetic", "kind_of_order_is_decided_in_this_method": false, "net_moment_μB_per_formula_unit": 1.0, "magnetisation_T": 0.12, "site_moments_μB": {"V": 0.77}, "list_of_orders": [{"order": "parallel spins", "energy_meV_per_magnetic_atom": 0}, {"order": "spins opposed in none of the V–V pairs at 4.63 Å, none at 4.65 Å and all at 4.82 Å", "energy_meV_per_magnetic_atom": 0.1}, {"order": "spins opposed in all of the V–V pairs at 4.63 Å, none at 4.65 Å and none at 4.82 Å", "energy_meV_per_magnetic_atom": 0.1}, {"order": "spins opposed in all of the V–V pairs at 4.63 Å, none at 4.65 Å and all at 4.82 Å", "energy_meV_per_magnetic_atom": 0.2}]}, "structure": {"cell": {"a": 4.626, "b": 4.646, "c": 4.819, "alpha": 98.12, "beta": 98.09, "gamma": 98.47}, "sites": [["Sr", "1a", 0, 0, 0], ["V", "1h", 0.5, 0.5, 0.5], ["F", "2i", 0.1886, 0.2582, 0.5767], ["F", "2i", 0.2504, 0.5716, 0.1878], ["F", "2i", 0.4251, 0.8165, 0.747]], "relaxed_in": "r²SCAN+U (U = 1 eV on V)", "starting_structure": "a calculated one from the Open Quantum Materials Database"}, "ground_state": {"method": "r²SCAN+U", "program": "dft", "energy_above_hull_meV_per_atom": 0}, "notes_on_the_results": {"notes": ["By their coarse meshes of k-points, the list's energies can be several meV off.", "The lowest orders that were compared lie within 1 meV per magnetic atom of each other, so in this method the crystal would order only below about 10 K, if at all, unless other pairs of spins couple more strongly.", "The crystal's relaxation moved far from the starting structure.", "The crystal's relaxation began in space group Fm-3m with 8 atoms in the primitive cell, and didn't keep that symmetry.", "The magnetic order is undecided, since the lowest states are too close to rank with confidence. One of them has opposed spins and no net moment, and the values are for another.", "This is the lowest state found from 12 collinear starts. The list's distances and energies, per V, are from rougher runs with fewer k-points, on the structure relaxed from parallel spins. With the full k-points, and relaxed only where that promised a gain, the best other state lies 0.1 meV per V higher. The gap depends on the order: in r²SCAN+U and on the same k-points, another state, with opposed spins and no net moment, has a gap that is 0.11 eV wider. The list leaves out further states, from +0.3 up.", "The electrons with a U may settle in several states, and this is the lowest that a search found in this cell. The orbitals with a U have less symmetry than the starting structure, and the atoms were free to follow. A run that starts from free atoms' orbitals, with high parallel spins, ends instead in a metal. That lies 58 meV per atom above the lowest state that a search of the orbitals finds, with both on a starting guess that a learned potential had relaxed and DFT hadn't."]}}